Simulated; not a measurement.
{"series": "ZrO2 with 4 X on cation sites and 2 anion vacancies, in a cell of 32 formula units, with the dopants filling adjacent cation planes in turn, normal to the polar phase's c axis, stress-free", "what_changes": "the element X", "about": "These values are gathered from the members' own records, and the series may have further members that aren't given here. A pair of members is compared in the methods that have both. The methods disagree on it if two put it in opposite orders, each by more than any stated margin, and it's otherwise too close to tell if one is within that margin. Signs are counted likewise. A percentage is null where the mean size is within the margin. Agreement between methods doesn't show that they're right.", "quantities": [{"quantity": "the monoclinic (P2₁/c) phase's energy over the polar phase's, in meV per formula unit", "methods_and_checks": ["DFT, from structures that the learned potential PET-MAD proposed. Each semilocal functional has its own relaxations, and any other method is a single point on those of r²SCAN+rVV10. The nearest checks against measurements follow, for r²SCAN+rVV10. The tetragonal phase's energy over the monoclinic's at 0 K, against the heats of that change in hot HfO2 and ZrO2: 28% too high on 2 values (mark 30%); the change is 98% off. This missed our marks. Whether the dopants with which one lab found a high remanent polarisation (Y, La, Sr, Ba, Nd, Sm and Er) favour polar over monoclinic HfO2, at 6.25%, more than those with a low one (Al, Ga, In, Mg, Co and Ni): 42 of 42 pairs go the right way. This met our marks. The order within either group wasn't tested. Which way HfO2's phases move with more Y, Sr, Ba, Mg or Ce, against experiment: 5 of 6 go the right way. This met our marks. The wrong one is Mg's."], "members": [{"member": "Al", "note": "Its own record lists a doubt. The cell that is listed as the polar phase is strongly distorted, and lies 25% of the way to the tetragonal phase. The cell that is listed as the monoclinic phase is strongly distorted, and lies 27% of the way to the tetragonal phase.", "r²SCAN+rVV10": -14.5, "r²SCAN": -28.7, "PBEsol": -28.5, "LDA": -12.4, "HSE06": -42.3}, {"member": "Y", "note": "The polar phase isn't kept in LDA. Its own record lists a doubt. The cell that is listed as the polar phase is strongly distorted, and lies 40% of the way to the tetragonal phase.", "r²SCAN+rVV10": -2.9, "r²SCAN": -20.6, "PBEsol": -21.1, "HSE06": -33.6}, {"member": "La", "note": "No value, as the polar phase distorted past our own limits for counting it as that phase, or changed its variant."}], "agreement": {"margin": 2.0, "all methods": {"on_each_member's_sign": {"agree": 2, "disagree": 0}, "on_each_pair's_order": {"agree": 1, "disagree": 0}}, "r²SCAN against r²SCAN+rVV10": {"on_each_member's_sign": {"agree": 2, "disagree": 0}, "on_each_pair's_order": {"agree": 1, "disagree": 0}, "mean_difference": -16.0, "mean_absolute_difference_as_percent_of_the_mean_size": 183.3, "mean_absolute_difference_in_changes_between_members_as_percent_of_their_mean_size": 30.2}, "PBEsol against r²SCAN+rVV10": {"on_each_member's_sign": {"agree": 2, "disagree": 0}, "on_each_pair's_order": {"agree": 1, "disagree": 0}, "mean_difference": -16.1, "mean_absolute_difference_as_percent_of_the_mean_size": 185.1, "mean_absolute_difference_in_changes_between_members_as_percent_of_their_mean_size": 36.2}, "HSE06 against r²SCAN+rVV10": {"on_each_member's_sign": {"agree": 2, "disagree": 0}, "on_each_pair's_order": {"agree": 1, "disagree": 0}, "mean_difference": -29.2, "mean_absolute_difference_as_percent_of_the_mean_size": 336.2, "mean_absolute_difference_in_changes_between_members_as_percent_of_their_mean_size": 25.0}}}, {"quantity": "the tetragonal (P4₂/nmc) phase's energy over the polar phase's, in meV per formula unit", "methods_and_checks": ["DFT, from structures that the learned potential PET-MAD proposed. Each semilocal functional has its own relaxations, and any other method is a single point on those of r²SCAN+rVV10. The nearest checks against measurements follow, for r²SCAN+rVV10. The tetragonal phase's energy over the monoclinic's at 0 K, against the heats of that change in hot HfO2 and ZrO2: 28% too high on 2 values (mark 30%); the change is 98% off. This missed our marks. Whether the dopants with which one lab found a high remanent polarisation (Y, La, Sr, Ba, Nd, Sm and Er) favour polar over monoclinic HfO2, at 6.25%, more than those with a low one (Al, Ga, In, Mg, Co and Ni): 42 of 42 pairs go the right way. This met our marks. The order within either group wasn't tested. Which way HfO2's phases move with more Y, Sr, Ba, Mg or Ce, against experiment: 5 of 6 go the right way. This met our marks. The wrong one is Mg's."], "members": [{"member": "Al", "note": "Its own record lists a doubt. The cell that is listed as the polar phase is strongly distorted, and lies 25% of the way to the tetragonal phase. Of the Hf and Zr that could have eight bonds in the tetragonal cell, fewer keep them in r²SCAN (62%) than in r²SCAN+rVV10 (100%). So that cell has distorted there, and part of the difference between the functionals is one of structure.", "r²SCAN+rVV10": -18.7, "PBEsol": -15.0, "LDA": -27.1, "HSE06": -12.8}, {"member": "Y", "note": "The polar phase isn't kept in LDA. Its own record lists a doubt. The cell that is listed as the polar phase is strongly distorted, and lies 40% of the way to the tetragonal phase.", "r²SCAN+rVV10": -34.2, "r²SCAN": -29.1, "PBEsol": -31.8, "HSE06": -28.9}, {"member": "La", "note": "No value, as the polar phase distorted past our own limits for counting it as that phase, or changed its variant."}]}, {"quantity": "the polar phase's gap, in eV", "methods_and_checks": ["DFT, from structures that the learned potential PET-MAD proposed. Each semilocal functional has its own relaxations, and any other method is a single point on those of r²SCAN+rVV10. The gap counts a defect's level. The nearest checks against measurements follow. The HSE06 gap, against a film of Hf0.5Zr0.5O2: 6% too high on 1 value (mark 10%). This met our marks."], "members": [{"member": "Al", "note": "Its own record lists a doubt. The cell that is listed as the polar phase is strongly distorted, and lies 25% of the way to the tetragonal phase.", "r²SCAN+rVV10": 4.13, "r²SCAN": 4.14, "PBEsol": 3.69, "LDA": 3.71, "HSE06": 5.3}, {"member": "Y", "note": "The polar phase isn't kept in LDA. Its own record lists a doubt. The cell that is listed as the polar phase is strongly distorted, and lies 40% of the way to the tetragonal phase.", "r²SCAN+rVV10": 4.08, "r²SCAN": 4.1, "PBEsol": 3.63, "HSE06": 5.19}, {"member": "La", "note": "No value, as the polar phase distorted past our own limits for counting it as that phase, or changed its variant."}], "agreement": {"margin": 0.03, "all methods": {"on_each_member's_sign": {"agree": 2, "disagree": 0}, "on_each_pair's_order": {"agree": 1, "disagree": 0}}, "r²SCAN against r²SCAN+rVV10": {"on_each_member's_sign": {"agree": 2, "disagree": 0}, "on_each_pair's_order": {"agree": 1, "disagree": 0}, "mean_difference": 0.015, "mean_absolute_difference_as_percent_of_the_mean_size": 0.4, "mean_absolute_difference_in_changes_between_members_as_percent_of_their_mean_size": 20.0}, "PBEsol against r²SCAN+rVV10": {"on_each_member's_sign": {"agree": 2, "disagree": 0}, "on_each_pair's_order": {"agree": 1, "disagree": 0}, "mean_difference": -0.445, "mean_absolute_difference_as_percent_of_the_mean_size": 10.8, "mean_absolute_difference_in_changes_between_members_as_percent_of_their_mean_size": 20.0}, "HSE06 against r²SCAN+rVV10": {"on_each_member's_sign": {"agree": 2, "disagree": 0}, "on_each_pair's_order": {"agree": 1, "disagree": 0}, "mean_difference": 1.14, "mean_absolute_difference_as_percent_of_the_mean_size": 27.8, "mean_absolute_difference_in_changes_between_members_as_percent_of_their_mean_size": 120.0}}}]}